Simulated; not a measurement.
{"formula": "Bi2Sb2Te3", "space_group": "R-3m", "property": "electron–phonon coupling and superconductivity", "method": {"name": "An attempt at harmonic phonons and their coupling to the electrons by linear response in PBEsol, with spin–orbit coupling", "program": "dft", "known_error": "In our tests on 11 heavy superconductors it gave 0.4 to 3.4 times the measured transition temperatures, and typically 0.8 times."}, "notes": ["It's in PBEsol since we don't run r²SCAN's linear response with spin–orbit coupling."], "caution": "Some of these results are doubtful; see the notes after them.", "values": {"electron_phonon_coupling_lambda": null, "superconducting_temperature_K": null}, "structure": {"cell": {"a": 4.372, "c": 42.358}, "sites": [["Bi", "6c", 0, 0, 0.1468], ["Sb", "6c", 0, 0, 0.2879], ["Te", "3a", 0, 0, 0], ["Te", "6c", 0, 0, 0.4181]], "relaxed_in": "r²SCAN+rVV10", "starting_structure": "a calculated one from the Materials Project"}, "ground_state": {"method": "r²SCAN+rVV10", "program": "dft", "energy_above_hull_meV_per_atom": 95, "magnetic_order": "none"}, "notes_on_the_results": {"notes": ["No value is given. On its mesh of k-points, and without spin–orbit coupling, PBEsol gives it a gap of about 0.2 eV, so the linear response wasn't started. The crystal may be a semiconductor, or a semimetal whose small pockets that mesh misses.", "The run wasn't on the structure given, but on the one to which it relaxes again in PBEsol without dispersion forces or spin–orbit coupling.", "The remaining notes are on the crystal's structure and ground state.", "The ground state's bands, in r²SCAN+rVV10, touch or overlap only slightly, and that functional can close a real gap."]}, "run_times": {"this_property": ["PBEsol single point (7 atoms, 49 k-points): 5 s on 4 vCPUs (AMD EPYC).", "PBEsol relaxation, 2 runs (7 atoms, 7 steps): 12 s (100 k-points) and 14 s (196 k-points) on 4 vCPUs (AMD EPYC).", "Together these used 2.1 vCPU-minutes."]}}